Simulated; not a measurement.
{"formula": "SrRhPdSn2", "space_group": "I-4m2", "property": "optical response and colour of a metal", "method": {"name": "r²SCAN", "program": "dft", "known_error": "In our tests on 21 metals, its reflectance near 633 nm missed the measured one by 4 percentage points in the median, but by 19 to 28 in copper, TiN and AuAl₂, and in an earlier test by 38 in VN."}, "notes": ["The spectrum is that of independent particles, without local fields or spin–orbit coupling. The free electrons' damping isn't calculated, but taken as 0.1 eV. The transitions between bands are smeared by 0.1 eV, and their lifetimes, which would smooth peaks and dips, are left out.", "A reflectance is a flat surface's at normal incidence, and the colour is that of its mirror reflection in daylight. They and ε are means over polarisations. The film is free-standing and has that mean ε, and the sunlight is AM1.5G. The sphere is far smaller than the wavelength, and a value for a range is a mean over photon energy. The dip is the lowest clear local minimum from 390 to 750 nm, and its place is only rough.", "The lowest plasmon is taken as the first energy at which ε₁ rises through zero with an ε₂ under 2, or under 5 if that zero is sharp. The strongest peak of energy loss can lie far higher. Over 8 eV ε₁ often grazes zero, so the plasmon can be many eV wide, and another zero could have counted. Its energy hasn't been tested against measurement."], "caution": "The crystal's structure or ground state is in some doubt; see the notes after the results.", "values": {"unscreened_plasma_energy_of_free_electrons_eV": 4.73, "least_unscreened_plasma_energy_over_polarisations_eV": 4.33, "polarisation_of_plasmon_and_onset": "across c", "lowest_plasmon_eV": 12.08, "interband_onset_eV": null, "reflectance_percent": {"450 nm": 37, "550 nm": 39, "633 nm": 46, "650 nm": 48}, "permittivity_at_633_nm": {"ε1": -2.3, "ε2": 8.0}, "dip_in_reflectance": {"wavelength_nm": 460, "reflectance_percent": 36}, "interband_ε2": {"0.5 eV": 70, "0.75 eV": 31, "1 eV": 16, "1.25 eV": 11, "1.5 eV": 12, "2 eV": 7.7, "3 eV": 9.8, "5 eV": 6.1}, "plasmonic_quality_−ε1/ε2_at_633_nm": 0.29, "colour_CIELAB": {"L*": 70, "a*": 3, "b*": 4, "C*": 5}, "sunlight_absorbed_by_an_opaque_piece_percent": 42, "daylight_through_a_10_nm_film_percent": 46, "width_of_hyperbolic_range_eV": 0.0, "absorption_of_a_small_sphere_in_water_um2_per_um3": {"400 to 700 nm": 25, "700 to 1350 nm": 9.2}, "mean_interband_ε2_from_800_to_2500_nm": 23}, "structure": {"cell": {"a": 4.591, "c": 11.095}, "sites": [["Sr", "2a", 0, 0, 0], ["Rh", "2c", 0, 0.5, 0.25], ["Pd", "2d", 0, 0.5, 0.75], ["Sn", "4e", 0, 0, 0.365]], "relaxed_in": "r²SCAN", "starting_structure": "a calculated one from the Alexandria database"}, "ground_state": {"method": "r²SCAN", "program": "dft", "energy_above_hull_meV_per_atom": 48, "magnetic_order": "none"}, "notes_on_the_results": {"notes": ["The free electrons' plasma energy is 4.73 eV (4.9 across c and 4.3 along c). The plasmon is given for light polarised across c, where the crystal conducts best. That polarisation's ε₁ first rises through zero at 2.15 eV, but with an ε₂ of 8.8 that is too damped to count as a plasmon. The lowest zero that is sharp, or has little loss, is the plasmon at 12.08 eV.", "Up to 8 eV, the mean ε₂ of the transitions between bands has local peaks of 10 at 3.1 eV and 6.9 at 4.7 eV. For light polarised across c, the ε₂ of the transitions between bands is already over 1 at 0.3 eV, the lowest energy that is looked at, so no onset is given. A clear window, in which it stays under 1 just above the plasmon, is looked for only where the plasmon lies under 5 eV.", "At 633 nm, depending on the polarisation, it reflects 45% across c and 48% along c, a contrast of 2 points by the unrounded values.", "Between 0.5 and 5 eV, a small sphere of it in water absorbs with its most prominent peak at 3.75 eV, where its cross-section for each volume is 63 μm² per μm³ and ε is −1.5 + 5.0i for the polarisation that absorbs most. The sphere's plasmon needs ε₁ near −3.5 and a small ε₂.", "From 6.42 eV to 7.57 eV, ε₁ is negative for one polarisation and positive for another, and that is the widest of several such stretches. But to count as hyperbolic it has to be larger in size than ε₂ in both, and no such range is 0.05 eV wide. Within that stretch it comes nearest at 6.74 eV, where ε is 0.61 + 4.9i across c and −0.64 + 5.2i along c.", "The remaining notes are on the crystal's structure and ground state.", "Another structure of this formula, one from OQMD in space group P4/nmm, lies 45 meV per atom below the crystal."]}, "run_times": {"this_property": ["r²SCAN single point with independent-particle optics (5 atoms, 512 k-points, 88 bands, k·p interpolation between the k-points): 1.7 min on 4 vCPUs (Intel Xeon)."]}}